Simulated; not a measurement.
{"material": "amorphous Zr₀.₈Hf₀.₂O₂ on monolayer MoTe₂", "family": "amorphous insulators on monolayer channels", "design": {"channel": "MoTe2", "host": "Zr", "guest": "Hf", "share": 0.2, "nitrogen": 0}, "what": "one cell of amorphous Zr₀.₈Hf₀.₂O₂", "formula": "Hf7Zr28O70", "method": "Quenched from the melt with the learned potential PET-MAD, which also gave the vibrations, and relaxed with its cell in r²SCAN (our DFT code). The gap with vibrations is from one snapshot, so its difference from the gap at rest is noisy. A gap is at Γ. It passes over one filled level for every 20 anions, and up to as many empty ones that are spread over fewer than ten atoms. The optical permittivity is from r²SCAN in VASP.", "check_against_measurements": {"summary": "This method failed its check, against 20 barriers for holes by photoemission on MoS₂ and WS₂ of one or more layers. A change of insulator was 1.31 eV off (root mean square), where 0.5 was allowed and predicting no change gives 1.28. The values were 1.0 eV off, and the worst, one each of TiO₂ and ZnO, 2.5 eV. Three changes of channel on silica were 0.95 eV off, against 0.57. Six conduction edges by internal photoemission were from 0.4 eV too low to 1.4 eV too high. These figures are from before hydrogen was tethered to the anions in the melt. The channel's gap, which the barrier for electrons subtracts, is unchecked, as are the density, the permittivity and the bonds.", "properties": {}}, "caveats": ["By our own rule, a cell is partly crystallised if its cations' strongest Bragg peak is over half a perfect crystal's. Glassy ones have 0.15 to 0.4 of it, and some lie between.", "The hybrid's gaps of these glasses can miss those of real films by about 2 eV either way. Silica's is 9.9 eV against a measured 8.9 (Afanas'ev and Stesmans, 2000)."], "quench_ps": 14.1, "partly_crystallised": false, "density_g_cm3": 6.13, "optical_permittivity_zz": 4.498, "gap_ev": {"r2scan": 4.286, "hse06": 5.384, "dielectric_dependent_pbe0": 5.886, "dielectric_dependent_pbe0_with_vibrations": 5.607}, "cations": {"Hf": {"anions_around": 6.714, "median_bond_angstrom": 2.104}, "Zr": {"anions_around": 6.75, "median_bond_angstrom": 2.145}}, "largest_force_left_ev_angstrom": 0.021, "structure_from_learned_potential": {"lattice_angstrom": [[11.03, 0.0, 0.0], [0.0, 11.03, 0.0], [0.0, 0.0, 11.03]], "sites_fractional": [["Zr", 0.1983, 0.9481, 0.492], ["O", 0.883, 0.8734, 0.9589], ["Zr", 0.4762, 0.6673, 0.0798], ["Zr", 0.836, 0.4638, 0.8259], ["Hf", 0.8049, 0.6888, 0.5429], ["O", 0.0827, 0.7403, 0.9664], ["O", 0.3734, 0.5447, 0.2368], ["Zr", 0.7249, 0.1485, 0.8348], ["Zr", 0.6907, 0.9324, 0.6538], ["O", 0.9404, 0.6079, 0.8527], ["Zr", 0.0214, 0.5726, 0.0321], ["O", 0.7241, 0.329, 0.9011], ["O", 0.6058, 0.1067, 0.6628], ["O", 0.955, 0.2986, 0.433], ["O", 0.8787, 0.3138, 0.7126], ["O", 0.438, 0.1595, 0.5078], ["O", 0.752, 0.1168, 0.0283], ["Zr", 0.7827, 0.589, 0.2552], ["O", 0.5401, 0.22, 0.8471], ["O", 0.723, 0.7299, 0.3655], ["O", 0.7952, 0.1019, 0.3659], ["Zr", 0.2643, 0.6564, 0.857], ["O", 0.1219, 0.9834, 0.988], ["Hf", 0.9924, 0.1514, 0.7273], ["Hf", 0.485, 0.8952, 0.9061], ["O", 0.6163, 0.9697, 0.4766], ["Zr", 0.231, 0.6559, 0.3015], ["O", 0.6151, 0.9239, 0.2314], ["O", 0.3634, 0.3075, 0.6919], ["O", 0.1453, 0.7393, 0.7416], ["O", 0.7771, 0.5372, 0.6591], ["O", 0.598, 0.6105, 0.2194], ["O", 0.5408, 0.4805, 0.4173], ["O", 0.6949, 0.3053, 0.5316], ["Hf", 0.1271, 0.6303, 0.5874], ["O", 0.4581, 0.6569, 0.8742], ["O", 0.538, 0.2371, 0.3186], ["Zr", 0.6067, 0.6623, 0.7535], ["Hf", 0.753, 0.9212, 0.3552], ["O", 0.0247, 0.4756, 0.5939], ["O", 0.3131, 0.355, 0.4543], ["O", 0.7728, 0.7714, 0.7336], ["Zr", 0.0577, 0.1575, 0.0346], ["Zr", 0.4373, 0.181, 0.0295], ["O", 0.6121, 0.7881, 0.0034], ["Zr", 0.6223, 0.1604, 0.462], ["O", 0.5269, 0.4857, 0.7165], ["O", 0.0474, 0.0399, 0.1883], ["Zr", 0.8457, 0.3981, 0.545], ["O", 0.9025, 0.658, 0.1444], ["O", 0.3718, 0.3161, 0.1862], ["O", 0.9013, 0.4307, 0.0068], ["O", 0.1525, 0.1716, 0.8413], ["Zr", 0.2172, 0.3474, 0.796], ["Zr", 0.4276, 0.1389, 0.6931], ["O", 0.1684, 0.2887, 0.0571], ["O", 0.5393, 0.8417, 0.7329], ["O", 0.969, 0.7143, 0.6147], ["O", 0.3926, 0.8376, 0.0695], ["O", 0.8165, 0.873, 0.5229], ["Zr", 0.7251, 0.9345, 0.0516], ["O", 0.1215, 0.2664, 0.6396], ["O", 0.2578, 0.5231, 0.6963], ["O", 0.826, 0.0666, 0.6975], ["Zr", 0.0214, 0.8689, 0.1065], ["Zr", 0.9622, 0.7853, 0.804], ["O", 0.615, 0.6903, 0.5647], ["O", 0.1333, 0.5251, 0.1725], ["O", 0.1318, 0.7799, 0.2184], ["O", 0.9265, 0.1751, 0.8958], ["O", 0.3163, 0.8363, 0.8519], ["Zr", 0.3417, 0.1959, 0.3421], ["O", 0.183, 0.7696, 0.4691], ["Zr", 0.2067, 0.9756, 0.8244], ["Hf", 0.9797, 0.1417, 0.3283], ["O", 0.8482, 0.5472, 0.4222], ["Zr", 0.7839, 0.2953, 0.0822], ["O", 0.3594, 0.342, 0.9276], ["Zr", 0.4326, 0.9377, 0.2115], ["O", 0.8494, 0.9024, 0.1943], ["O", 0.9322, 0.2341, 0.1652], ["O", 0.1538, 0.5388, 0.4206], ["Zr", 0.5248, 0.6646, 0.4001], ["O", 0.1561, 0.2225, 0.3488], ["O", 0.3786, 0.6249, 0.5069], ["Zr", 0.5466, 0.4059, 0.8882], ["O", 0.3185, 0.0024, 0.37], ["O", 0.2984, 0.6262, 0.035], ["O", 0.4052, 0.7689, 0.2996], ["O", 0.7294, 0.414, 0.2165], ["O", 0.2801, 0.0164, 0.6465], ["O", 0.3784, 0.0595, 0.868], ["O", 0.161, 0.4886, 0.9125], ["Hf", 0.1267, 0.3601, 0.478], ["O", 0.5304, 0.0215, 0.0449], ["O", 0.0416, 0.9668, 0.7408], ["Zr", 0.5316, 0.4098, 0.2311], ["O", 0.6646, 0.9783, 0.8599], ["O", 0.5819, 0.283, 0.0805], ["O", 0.3497, 0.0971, 0.1699], ["Zr", 0.2763, 0.4418, 0.0866], ["O", 0.0442, 0.0266, 0.4576], ["O", 0.681, 0.5493, 0.8847], ["Zr", 0.4167, 0.4597, 0.5663], ["O", 0.4919, 0.484, 0.0496]]}, "structure_after_r2scan": {"lattice_angstrom": [[11.117, -0.115, 0.16], [-0.115, 11.179, -0.03], [0.16, -0.03, 10.735]], "sites_fractional": [["Zr", 0.1894, 0.9461, 0.5036], ["O", 0.8838, 0.8723, 0.9523], ["Zr", 0.4727, 0.6724, 0.0882], ["Zr", 0.8362, 0.4643, 0.8229], ["Hf", 0.8069, 0.6895, 0.5414], ["O", 0.0848, 0.7395, 0.9657], ["O", 0.3695, 0.5387, 0.2451], ["Zr", 0.7333, 0.1573, 0.8254], ["Zr", 0.6938, 0.933, 0.6545], ["O", 0.9472, 0.6037, 0.8501], ["Zr", 0.0236, 0.5711, 0.0331], ["O", 0.7283, 0.3307, 0.9048], ["O", 0.6135, 0.1101, 0.6577], ["O", 0.9569, 0.3046, 0.4271], ["O", 0.8627, 0.3114, 0.7073], ["O", 0.4409, 0.1565, 0.5078], ["O", 0.7545, 0.1216, 0.0274], ["Zr", 0.7792, 0.5899, 0.25], ["O", 0.5455, 0.2213, 0.8448], ["O", 0.724, 0.7297, 0.362], ["O", 0.7986, 0.0975, 0.3667], ["Zr", 0.2649, 0.6613, 0.8637], ["O", 0.1159, 0.981, 0.9882], ["Hf", 0.0024, 0.1343, 0.7056], ["Hf", 0.4856, 0.901, 0.9076], ["O", 0.6154, 0.9656, 0.478], ["Zr", 0.2293, 0.6592, 0.2937], ["O", 0.6142, 0.9258, 0.2299], ["O", 0.3593, 0.3007, 0.6968], ["O", 0.152, 0.736, 0.74], ["O", 0.7776, 0.5379, 0.6582], ["O", 0.5953, 0.6088, 0.2196], ["O", 0.5349, 0.4822, 0.4225], ["O", 0.6933, 0.3072, 0.5143], ["Hf", 0.1285, 0.6278, 0.5873], ["O", 0.4533, 0.657, 0.8783], ["O", 0.5345, 0.236, 0.3139], ["Zr", 0.6078, 0.6634, 0.7605], ["Hf", 0.7496, 0.9175, 0.3532], ["O", 0.0189, 0.4781, 0.5913], ["O", 0.3125, 0.3509, 0.4589], ["O", 0.7748, 0.7697, 0.7343], ["Zr", 0.0521, 0.1532, 0.0268], ["Zr", 0.4392, 0.182, 0.0315], ["O", 0.6104, 0.792, 0.9989], ["Zr", 0.6242, 0.1584, 0.4548], ["O", 0.5258, 0.4854, 0.7211], ["O", 0.0414, 0.0376, 0.1942], ["Zr", 0.8426, 0.3995, 0.5387], ["O", 0.9044, 0.6641, 0.1414], ["O", 0.3653, 0.3137, 0.186], ["O", 0.902, 0.4318, 0.0102], ["O", 0.1567, 0.1555, 0.8299], ["Zr", 0.2149, 0.3376, 0.8116], ["Zr", 0.4333, 0.1405, 0.6951], ["O", 0.1628, 0.2915, 0.0244], ["O", 0.5441, 0.8401, 0.735], ["O", 0.972, 0.7148, 0.6099], ["O", 0.394, 0.8431, 0.0712], ["O", 0.8196, 0.8722, 0.5195], ["Zr", 0.7247, 0.9393, 0.0453], ["O", 0.116, 0.2753, 0.6444], ["O", 0.2524, 0.5131, 0.6949], ["O", 0.8321, 0.0646, 0.6878], ["Zr", 0.0157, 0.8646, 0.1076], ["Zr", 0.9633, 0.7804, 0.8014], ["O", 0.6187, 0.6879, 0.5681], ["O", 0.129, 0.5184, 0.1757], ["O", 0.1222, 0.7783, 0.2198], ["O", 0.9333, 0.1691, 0.8823], ["O", 0.3201, 0.8378, 0.853], ["Zr", 0.339, 0.1946, 0.3465], ["O", 0.184, 0.7692, 0.4659], ["Zr", 0.21, 0.9713, 0.825], ["Hf", 0.9814, 0.1441, 0.3329], ["O", 0.8478, 0.5499, 0.4159], ["Zr", 0.7847, 0.2967, 0.0875], ["O", 0.365, 0.3405, 0.931], ["Zr", 0.433, 0.9411, 0.2163], ["O", 0.8446, 0.9018, 0.1883], ["O", 0.935, 0.2339, 0.164], ["O", 0.1637, 0.5381, 0.4196], ["Zr", 0.5217, 0.6625, 0.407], ["O", 0.1566, 0.2253, 0.3448], ["O", 0.3804, 0.6288, 0.5206], ["Zr", 0.5506, 0.4048, 0.8937], ["O", 0.3089, 0.0008, 0.3763], ["O", 0.2939, 0.6359, 0.0541], ["O", 0.4086, 0.7635, 0.2917], ["O", 0.7235, 0.4148, 0.2201], ["O", 0.2877, 0.012, 0.6458], ["O", 0.3802, 0.0594, 0.8718], ["O", 0.1706, 0.4949, 0.9198], ["Hf", 0.1267, 0.3635, 0.4777], ["O", 0.5327, 0.0262, 0.0486], ["O", 0.0513, 0.9548, 0.7299], ["Zr", 0.5249, 0.4119, 0.2337], ["O", 0.6686, 0.9853, 0.8556], ["O", 0.579, 0.2916, 0.0777], ["O", 0.347, 0.0949, 0.1717], ["Zr", 0.2767, 0.4428, 0.0893], ["O", 0.0462, 0.0546, 0.4916], ["O", 0.6817, 0.5485, 0.8897], ["Zr", 0.408, 0.4597, 0.5774], ["O", 0.4834, 0.4892, 0.0515]]}, "run_times": ["r²SCAN and HSE06 on the channel in our DFT code, 2 runs (3 to 12 atoms): 17 to 235 s each on 16 vCPUs (AMD EPYC, Intel Xeon).", "melt, quench and vibrations of the glass with PET-MAD, 6 runs (105 atoms): 776 to 2,480 s each on 4 vCPUs (AMD EPYC, Intel Xeon).", "r²SCAN relaxation of the glass in our DFT code, 6 runs (105 atoms): 126 to 591 s each on 16 vCPUs (AMD EPYC, Intel Xeon).", "levels of the glass in our DFT code, once with HSE06 and twice with dielectric-dependent PBE0, 6 runs (105 atoms): 230 to 538 s each on 16 vCPUs (AMD EPYC, Intel Xeon).", "melt and quench of the film with PET-MAD, 16 runs (147 atoms): 1,835 to 2,828 s each on 4 vCPUs (AMD EPYC).", "relaxation of the sheet on the film with PET-MAD and D3, 16 runs (183 atoms): 427 to 853 s each on 4 vCPUs (AMD EPYC).", "r²SCAN+rVV10 relaxation of the stack in our DFT code, 16 runs (183 atoms): 110 to 487 s each on 16 vCPUs (AMD EPYC, Intel Xeon)."]}